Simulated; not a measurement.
{"formula": "Cu2NiO4", "space_group": "C2/c", "property": "electronic permittivity and Born charges", "method": {"name": "HSE06 perturbation theory, with the ions held, on the structure from r²SCAN+U (U = 2.4 eV on Ni), in its magnetic order and averaged over that order's domains", "program": "dft", "known_error": "In our tests of HSE06 on 15 magnetic insulators, beside four in which it gave no value or didn't finish, the electronic permittivity was typically 6% from the measured one, and no crystal's mean error was much over 10%, except in two compounds of Eu, whose values were 20 and 51% too high."}, "notes": ["The indices and the reflectance, at normal incidence, hold well below the gap and above the vibrations, and the polarisability is by Clausius and Mossotti's relation. A single permittivity is a mean over directions, and the single index and the reflectance follow from the mean electronic permittivity. The principal indices are listed lowest first, and the birefringence is their spread.", "Tensors have x along a and y in the plane of a and b, and a Born tensor is that of the atom at its site's listed position, with a row for each direction of the field. An element's sites are numbered in the structure's order.", "The structure's stability wasn't tested in HSE06.", "The remaining notes are on the crystal's structure and ground state.", "r²SCAN binds monovalent Cu in oxides too weakly against divalent Cu and the metal, by about 0.1 eV for each Cu atom in our test against measurement. So it makes Cu₂O unstable against CuO and Cu, though the real one is stable.", "In our tests on oxides of divalent Mn or Ni, the gap in r²SCAN with a U was mostly too narrow, by up to 1.8 eV.", "r²SCAN+U can choose the wrong magnetic order, or give one to a crystal that really has none."], "caution": "Some of these results are doubtful; see the notes after them.", "values": {"electronic_permittivity": 8.63, "refractive_index": 2.94, "principal_refractive_indices": [2.663, 2.777, 3.33], "birefringence": 0.667, "reflectance_below_the_gap": 0.242, "electronic_polarisability_Å3_per_formula_unit": 11.6, "electronic_permittivity_tensor": [[7.13, 0, 0.15], [0, 11.1, 0], [0.15, 0, 7.67]], "born_charges_e": [{"site": "Cu1", "mean": 1.9, "tensor": [[2.05, 0.19, 0.92], [0.25, 2.19, 0.32], [1.05, -0.46, 1.46]]}, {"site": "Cu2", "mean": 2.05, "tensor": [[1.16, 0.42, -0.7], [-0.43, 2.92, 0.56], [-0.76, 0.27, 2.06]]}, {"site": "Ni", "mean": 2.42, "tensor": [[3.27, 0, 0.22], [0, 1.77, 0], [0.19, 0, 2.22]]}, {"site": "O1", "mean": -1.67, "tensor": [[-1.4, 0.13, -0.01], [0.24, -1.87, -1.17], [0.02, -1.23, -1.73]]}, {"site": "O2", "mean": -1.51, "tensor": [[-1.84, -0.76, -0.21], [-0.63, -1.57, 0.21], [-0.26, 0.01, -1.13]]}]}, "structure": {"cell": {"a": 7.344, "b": 9.602, "c": 5.285, "beta": 133.24}, "sites": [["Cu", "4a", 0, 0, 0], ["Cu", "4c", 0.25, 0.25, 0], ["Ni", "4e", 0, 0.4186, 0.25], ["O", "8f", 0.1776, 0.1617, 0.6366], ["O", "8f", 0.2001, 0.4166, 0.7782]], "relaxed_in": "r²SCAN+U (U = 2.4 eV on Ni)", "starting_structure": "a calculated one from the Materials Project"}, "ground_state": {"method": "r²SCAN+U", "program": "dft", "energy_above_hull_meV_per_atom": 75, "magnetic_order": "antiferromagnetic"}, "notes_on_the_results": {"notes": ["Where the gap without exact exchange is narrow or closed, as it is here, HSE06's electronic permittivity can be far off."]}, "run_times": {"this_property": ["HSE06 single point (28 atoms, 32 k-points, spin-polarised): 1.9 min on 16 vCPUs (AMD EPYC).", "HSE06 DFPT permittivity and Born charges with their ground state (28 atoms, 32 k-points, further k-points of its own for the field's response, spin-polarised): 24 min on 32 vCPUs (AMD EPYC).", "Together these used 14 vCPU-hours."]}}